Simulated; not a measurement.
{"formula": "Sc4IrZn2Al", "space_group": "R-3m", "property": "orbital make-up of the electronic states", "method": {"name": "r²SCAN, with Löwdin's projections of the states", "program": "our DFT code", "known_error": "In our tests on 61 crystals, our DFT code and VASP agreed within 0.05 eV on a centre and 1 point on a share nine times in ten, but another choice of orbitals often changes a share by 10 to 60% of itself, and typically moves a centre by 0.1 eV, or by 0.3 for an early metal's d and 0.7 for a metal's p."}, "notes": ["Our DFT code projects the states on free atoms' orbitals, made orthogonal by Löwdin's method, and our own script averages over energy, so counts and shares are approximate.", "A shell's centre is the mean energy of the middle 80% of its filled states, over all its element's atoms, and its marks are the means around their 10% and 90% points. Its count includes its share of the bonds, so a formally empty shell has one too.", "In our tests against measurement (in arXiv:1505.05245 and arXiv:2007.11150), r²SCAN put the d states of Zn and Cd 1.6 to 3.2 eV too high.", "Energies are from the Fermi level, and states are counted down to −12 eV, or −17 for Sc 3d, Zn 3d and Al 3p. A shell may have gaps between its marks, so its centre is a mean and needn't be a level. Weight in a distant band can pull a mark far out, and the centre too.", "Densities of states are of both spins, and are converged to about 5%, except beside narrow peaks and in dips. Those at the Fermi level are averaged over about 0.1 eV, so beside a steep edge they take in its tail.", "The rest of the states lies in shells that aren't named, such as most elements' outer s, or in no orbital, as between the atoms. Most metals' empty p shells aren't projected on, so their neighbours' counts and shares take in part of that weight.", "The d shell of Sc is wide enough to take in part of the neighbours' states, so its weight in the filled states and at the Fermi level can be too high.", "These states are calculated without spin–orbit coupling, which would split Ir 5d."], "structure": {"cell": {"a": 4.686, "c": 22.864}, "sites": [["Sc", "6c", 0, 0, 0.1191], ["Sc", "6c", 0, 0, 0.3704], ["Ir", "3a", 0, 0, 0], ["Zn", "6c", 0, 0, 0.2446], ["Al", "3b", 0, 0, 0.5]], "relaxed_in": "r²SCAN", "starting_structure": "a calculated one from the Alexandria database"}, "values": {"filled_shells": {"Sc 3d": {"electrons_per_atom": 2.0, "centre_eV": -1.98, "lower_mark_eV": -4.6, "upper_mark_eV": -0.3}, "Ir 5d": {"electrons_per_atom": 8.1, "centre_eV": -2.94, "lower_mark_eV": -3.7, "upper_mark_eV": -2.1}, "Zn 3d": {"electrons_per_atom": 9.9, "centre_eV": -7.38, "lower_mark_eV": -7.4, "upper_mark_eV": -7.3}, "Al 3p": {"electrons_per_atom": 2.9, "centre_eV": -2.3, "lower_mark_eV": -5.4, "upper_mark_eV": -0.8}}, "states_at_the_fermi_level_per_eV_per_atom": 0.53, "mean_states_per_eV_per_atom_in_ranges_from_the_fermi_level": {"−1.5 to 0 eV": 0.56, "−0.3 to 0 eV": 0.57, "0 to 0.3 eV": 0.37, "0 to 1.5 eV": 0.75}, "shares_at_the_fermi_level_percent": {"Sc 3d": 69, "Al 3p": 7, "Ir 5d": 3, "Zn 3d": 1, "the rest": 19}, "states_at_the_fermi_level_per_eV_per_atom_of_its_element": {"Sc 3d": 0.74, "Ir 5d": 0.15, "Zn 3d": 0.018, "Al 3p": 0.29}}, "ground_state": {"method": "r²SCAN", "program": "our DFT code", "energy_above_hull_meV_per_atom": 6, "magnetic_order": "none"}, "notes_on_the_results": {"notes": ["Within 1.5 eV of the Fermi level the density of states, per eV and atom and averaged over about 0.1 eV, is highest (1.84) at the upper end of that range. Within 1.5 eV of the Fermi level it is lowest (0.30) at +0.25 eV."]}, "run_times": {"this_property": ["Our DFT code, r²SCAN single point with density of states (8 atoms, 9×9×9 k-mesh, 17×17×17 k-mesh for the density of states): 23 s on 16 vCPUs (AMD EPYC)."]}}